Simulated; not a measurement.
{"formula": "La2SnS5", "space_group": "Pbam", "property": "spin–orbit splittings at the band edges", "method": {"name": "r²SCAN with spin–orbit coupling", "program": "dft", "known_error": "In our tests on 11 semiconductors with no atom heavier than tellurium, r²SCAN's split-off energies were typically 5% under the measured ones (in Carrier and Wei, arXiv:cond-mat/0403409), while its gaps are usually too narrow, and its spin splittings have had only one test against measurement (Sakano et al., arXiv:1205.3005)."}, "notes": ["The bands, and so the gap, were made self-consistent with spin–orbit coupling, with no atom moved.", "The crystal has an inversion, which with time reversal keeps every level twofold, so no band's spins are split.", "Coordinates of k are in the reciprocal axes of the conventional cell.", "The remaining notes are on the crystal's structure and ground state.", "The ground state's two gaps alone don't show whether spin–orbit coupling has inverted the bands."], "caution": "The crystal's structure or ground state is in some doubt; see the notes after the results.", "values": {"r²SCAN_gap_without_the_coupling_eV": 0.2, "r²SCAN_gap_with_the_coupling_eV": 0.21, "valence_top_at": "near k = (0, 0, 0.13)", "conduction_bottom_at": "Γ", "valence_spin_splitting_meV": 0, "valence_spin_splitting_coefficient_α_eV_Å": 0, "conduction_spin_splitting_meV": 0, "conduction_spin_splitting_coefficient_α_eV_Å": 0}, "structure": {"cell": {"a": 7.979, "b": 11.352, "c": 4.024}, "sites": [["La", "4g", 0.0741, 0.3312, 0], ["Sn", "2b", 0, 0, 0.5], ["S", "2d", 0, 0.5, 0.5], ["S", "4g", 0.1866, 0.0697, 0], ["S", "4h", 0.1432, 0.7987, 0.5]], "relaxed_in": "r²SCAN", "starting_structure": "a calculated one from the Materials Project"}, "ground_state": {"method": "r²SCAN", "program": "dft", "energy_above_hull_meV_per_atom": 0, "magnetic_order": "none"}, "notes_on_the_results": {"notes": ["Without the coupling, neither edge is a threefold level that lies clear of the other bands, so no split-off energy is given.", "The remaining notes are on the crystal's structure and ground state.", "In r²SCAN, a gap as narrow as this crystal's is often half the real one, or less."]}, "run_times": {"this_property": ["r²SCAN+SOC single point with band energies (16 atoms, 48 k-points, with a search for the band edges): 4.0 min on 16 vCPUs (AMD EPYC)."]}}